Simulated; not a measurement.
{"formula": "LiTaO3", "space_group": "R-3", "property": "large polarons", "method": {"name": "r²SCAN, by Fröhlich's model and Feynman's solution of it, from the band masses, the Born charges and the vibrations at Γ", "program": "dft", "known_error": "In our tests on six simple semiconductors and halides, the electrons' coupling lay within 20% of the value that follows from measurements in five (listed by Devreese, arXiv:cond-mat/0004497) and was half of it in CuCl (whose measured phonon we took from memory), and holes, edges of d or f bands and compounds of Pb, Bi or Po weren't tested."}, "notes": ["Spin–orbit coupling is left out. Where an edge is made of the levels of Ta, other than s levels, it can change that carrier's mass severalfold, and the other values change with the mass.", "Masses are in electron masses, at the polar phonons' energy from each band edge, and α is the Fröhlich coupling. The model leaves out short-range forces, which can trap a carrier whatever its α.", "Here k is in the reciprocal vectors of the cell that is given.", "The remaining notes are on the crystal's structure and ground state.", "In a wide-gap oxide of Ti, V, Nb, Ta, Mo or W, the gap in r²SCAN is typically 0 to 15% below the measured edge of absorption, by our tests."], "values": {"electron_frohlich_coupling": 6.11, "electron_polaron_binding_meV": null, "electron_polaron_mass_m_e": null, "hole_frohlich_coupling": 4.28, "hole_polaron_binding_meV": 354, "hole_polaron_mass_m_e": null, "mean_longitudinal_polar_phonon_meV": 78}, "structure": {"cell": {"a": 5.213, "c": 14.243}, "sites": [["Li", "6c", 0, 0, 0.1414], ["Ta", "6c", 0, 0, 0.3522], ["O", "18f", 0.0162, 0.3794, 0.9226]], "relaxed_in": "r²SCAN", "starting_structure": "a calculated one from the Open Quantum Materials Database"}, "ground_state": {"method": "r²SCAN", "program": "dft", "energy_above_hull_meV_per_atom": 53, "magnetic_order": "none"}, "notes_on_the_results": {"notes": ["ε∞ is 3.88 and ε₀ is 19.3, and 1/ε∞ − 1/ε₀, as a mean over directions, is 0.206. The longitudinal polar modes that screen most lie between 48 and 99 meV.", "Electrons, at a point near k = (0.23, 0.3, 0.35): the conductivity mass is 4.4, and α uses ⟨√m⟩² = 4.8. Summed over the polar modes, α is 6.11, and with a mean phonon of 78 meV the length √(ħ/2mω) is 3.2 Å. The polaron is bound by 533 meV, and its mass is 51. With the band's anisotropy, the coupling adds to the polaron's mass, to first order, as α = 8.07 would in a round band. By direction and band, the masses run from about 1.6 to 18 or more, so one mass stands for them only roughly. The polaron's binding and mass count as no value, since so strongly coupled a carrier may well trap itself and hop, which a large polaron's model doesn't describe. Many carriers would lie further from the edge than the band was followed, so the conductivity mass and the polaron's mass are rough.", "Holes, at a point near k = (0.5, −0.49, 0.42): the conductivity mass is 2.5, and α uses ⟨√m⟩² = 2.4. Summed over the polar modes, α is 4.28, and with a mean phonon of 78 meV the length √(ħ/2mω) is 4.6 Å. The polaron is bound by 354 meV, and its mass is 8.6. With the band's anisotropy, the coupling adds to the polaron's mass, to first order, as α = 5.13 would in a round band. By direction and band, the masses run from about 1.0 to 8.0 or more, so one mass stands for them only roughly. So heavy a carrier, with so short a length, may really be a small polaron, which this model doesn't describe. The band is no ellipsoid, and by a rough estimate its warping could change the polaron's mass by over a fifth. So the polaron's mass counts as no value.", "Each band within 0.12 eV of an edge is calculated out to 0.4 Å⁻¹ from it, and interpolated smoothly between the calculated directions. The conductivity mass is from the carriers' mean squared speed in those bands, by Boltzmann's weights. Their kT is set to two fifths of the phonons' energy, so that a parabolic band's current would be carried at that energy.", "For the coupling and the range of masses, a band is taken as a parabola in each direction, which understates α and the polaron's mass where it flattens further out. Where it doesn't reach the phonons' energy, the parabola is fitted where it comes nearest to that, and is rough. In the coupling, a split-off band counts by its Boltzmann factor at 300 K, or is left out if it's over 0.04 eV away and flat in some direction. A polaron's mass is the conductivity mass times the factor that Feynman's whole solution gives for the ellipsoid that best fits its band.", "The remaining notes are on the crystal's structure and ground state.", "The crystal lies 53 meV per atom above another structure of this formula, a measured one (COD 2101846) in space group R3c."]}, "run_times": {"this_property": ["r²SCAN DFPT Γ-point phonons, permittivity and Born charges with their ground state (10 atoms, 98 k-points, further k-points of its own for the field's response): 19 s on 16 vCPUs (Intel Xeon).", "r²SCAN single point with band energies, 2 runs (10 atoms, 98 k-points, bands at 393 k-points): 6 to 11 s each on 16 vCPUs (Intel Xeon).", "r²SCAN single point with band energies, 2 runs (10 atoms, 98 k-points, bands at 1 k-point): 7 s each on 4 vCPUs (Intel Xeon).", "r²SCAN single point with band energies (10 atoms, 98 k-points, bands at 393 k-points): 61 s on 4 vCPUs (Intel Xeon).", "Together these used 15 vCPU-minutes."]}}